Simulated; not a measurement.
{"formula": "Cs2Cu(SO4)2·6H2O", "space_group": "P2_1/c", "property": "magnetic ground state among collinear orders", "method": {"name": "r²SCAN", "program": "dft", "known_error": "On insulators without a U in our tests, it told rightly whether a magnet has a net moment or is an antiferromagnet in 124 of 135, missed measured ordered moments by 0.4 μB on average, and gave an order to 9 of 22 that really have none. Its competing phases and elements may have used any of our builds. Put on one zero, their energies agreed within 0.13 meV per atom in nine of ten, but about one magnetic run in fifty ended in another state."}, "notes": ["The moments are spins alone, and a site's is that within a sphere whose radius is about 0.4 of its atom's shortest bond."], "caution": "Some of these results are doubtful; see the notes after them.", "structure": {"cell": {"a": 6.277, "b": 12.739, "c": 9.449, "beta": 105.94}, "sites": [["Cs", "4e", 0.3556, 0.145, 0.6136], ["Cu", "2a", 0, 0, 0], ["H", "4e", 0.0153, 0.6854, 0.6787], ["H", "4e", 0.0772, 0.599, 0.7985], ["H", "4e", 0.0815, 0.1272, 0.2159], ["H", "4e", 0.3139, 0.0959, 0.1874], ["H", "4e", 0.3002, 0.637, 0.5345], ["H", "4e", 0.3236, 0.5628, 0.4067], ["S", "4e", 0.2609, 0.6456, 0.1237], ["O", "4e", 0.0095, 0.1115, 0.803], ["O", "4e", 0.0529, 0.676, 0.1599], ["O", "4e", 0.1564, 0.1112, 0.1396], ["O", "4e", 0.2108, 0.5804, 0.9897], ["O", "4e", 0.2851, 0.5633, 0.5012], ["O", "4e", 0.3833, 0.7412, 0.1033], ["O", "4e", 0.4024, 0.5835, 0.2487]], "relaxed_in": "r²SCAN", "starting_structure": "a measured one from the Crystallography Open Database"}, "values": {"magnetic_order": "ferromagnetic", "kind_of_order_is_decided_in_this_method": false, "net_moment_μB_per_formula_unit": 1.0, "magnetisation_T": 0.032, "site_moments_μB": {"Cu": 0.75}}, "ground_state": {"method": "r²SCAN", "program": "dft", "energy_above_hull_meV_per_atom": 0}, "notes_on_the_results": {"notes": ["The lowest orders that were compared lie within 1 meV per magnetic atom of each other, so in this method the crystal would order only below about 10 K, if at all, unless other pairs of spins couple more strongly.", "Learned potentials relaxed some other structures of this formula and put them higher, and DFT didn't calculate them, so one may still be lower.", "The magnetic order is undecided, since the lowest states are too close to rank with confidence. One of them has opposed spins and no net moment, and the values are for another.", "This is the lowest state found from seven collinear starts. With the full k-points, and relaxed only where that promised a gain, the best other state, in which the share of Cu–Cu pairs that are opposed is none at 6.28 Å and all at 7.93 Å, lies within 0.1 meV per Cu of it.", "Without a U, the gap in r²SCAN of a compound with moments on an open d shell can be several times too narrow."]}}